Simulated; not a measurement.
{"formula": "Co2FeGa", "space_group": "P4/mmm", "property": "magnetic moments under pressure", "method": {"name": "r²SCAN, from cells of slightly less and more volume with the shape and atoms relaxed, at 0 K", "program": "dft", "known_error": "In our tests of r²SCAN on three strongly magnetic metals, the net moment's fall with pressure was within 12% of the measured one in two of them, but three times too small in YFe₂, and in 29 crystals whose d ln m/d ln V was 1 or more, another meta-GGA found no magnetic order in half, and typically differed by a factor of two in the rest."}, "notes": ["The remaining notes are on the crystal's structure and ground state.", "r²SCAN puts the magnetic metals Cr, Fe and Co too low in energy beside many of their compounds, so one that has been made can seem unstable, most of all where that element is among its competing phases.", "r²SCAN can give a metal moments that are too large, or that the real one lacks, and can choose the wrong order."], "structure": {"cell": {"a": 3.985, "c": 2.891}, "sites": [["Co", "2e", 0, 0.5, 0.5], ["Fe", "1a", 0, 0, 0], ["Ga", "1c", 0.5, 0.5, 0]], "relaxed_in": "r²SCAN", "starting_structure": "a calculated one from the Open Quantum Materials Database"}, "values": {"log_moment_slope_with_log_volume": 0.63, "hydrostatic_bulk_modulus_GPa": 196}, "ground_state": {"method": "r²SCAN", "program": "dft", "energy_above_hull_meV_per_atom": 47, "magnetic_order": "ferromagnetic"}, "notes_on_the_results": {"notes": ["With 2% less and more volume (steps of 0.02 in ln V), and the shape and atoms relaxed, in the same magnetic order, the pressure changes by +4.14 and −3.72 GPa, which is a bulk modulus of 196 GPa. Each 1% of volume changes a by 0.30% and c by 0.40%.", "The integral of the spin density's size, which is 1.55 μB per atom, changes by −1.17% when squeezed and by +1.35% when stretched, so d ln m/d ln V is 0.63. The net moment changes by −0.039 and +0.052 μB per formula unit.", "The remaining notes are on the crystal's structure and ground state.", "The crystal lies 47 meV per atom above another structure of this formula, a measured one (COD 1524168) in space group Fm-3m."]}, "run_times": {"this_property": ["r²SCAN relaxation in a fixed cell, 5 runs (4 atoms, 4,536 k-points, spin-polarised, 1 step): 7 to 17 s each on 16 vCPUs, summing to 61 s."]}}